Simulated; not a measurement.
{"formula": "MnAl2Se2S2", "space_group": "C2", "property": "refractive index and optical absorption", "method": {"name": "r²SCAN by independent particles, moved to HSE06's gap, without excitons, local fields, phonons or spin–orbit coupling", "program": "dft", "known_error": "We have no test on magnets, and in our tests on 54 other crystals with direct gaps over 1.2 eV, it missed the refractive index measured below the gap by 3% on average."}, "notes": ["In a magnet one shift for all transitions is crude, and those within an ion's own shell, which colour many such crystals, are missing.", "The onsets share the error of HSE06's gap. In our tests on eight chalcogenides of divalent manganese, HSE06 missed the measured gap by 0.3 eV on average, and was about 1 eV too narrow in the one oxide.", "The remaining notes are on the crystal's structure and ground state.", "r²SCAN can choose the wrong magnetic order, or give one to a crystal that really has none."], "caution": "The crystal's structure or ground state is in some doubt; see the notes after the results.", "values": {"refractive_index_at_long_wavelengths": 2.22, "electronic_permittivity": 4.93, "refractive_index_at_589_nm": 2.31, "refractive_index_at_589_nm_by_polarisation": {"at 3° from b": 2.29, "at 17° from a": 2.3, "at 60° from c": 2.32}, "birefringence_at_long_wavelengths": 0.027, "birefringence_at_589_nm": 0.033, "abbe_number": 19, "onset_of_direct_absorption_at_1_per_μm_eV": 3.76, "onset_above_band_gap_eV": 0.21, "onset_of_direct_absorption_at_10_per_μm_eV": 4.19, "direct_absorption_at_589_nm_per_μm": 0, "efficiency_of_an_ideal_solar_cell_0.5_μm_thick_by_direct_absorption_percent": 0.4}, "structure": {"cell": {"a": 7.838, "b": 10.487, "c": 5.538, "beta": 133.85}, "sites": [["Mn", "2a", 0, 0, 0], ["Al", "2a", 0, 0.5057, 0], ["Al", "2b", 0, 0.2635, 0.5], ["Se", "4c", 0.2343, 0.6416, 0.4818], ["S", "4c", 0.2249, 0.3796, 0.9786]], "relaxed_in": "r²SCAN", "starting_structure": "a calculated one from the Open Quantum Materials Database"}, "ground_state": {"method": "r²SCAN", "program": "dft", "energy_above_hull_meV_per_atom": 5, "magnetic_order": "antiferromagnetic"}, "notes_on_the_results": {"notes": ["Every transition is moved up by 0.83 eV, which makes the least direct gap 3.68 eV, as in HSE06. The band gap in HSE06 is 3.55 eV, and without phonons nothing is absorbed between the two.", "The transition across r²SCAN's least direct gap is weak: its Kane energy 2|p|²/m is 0.05 eV, as a mean over polarisations. The first transition at that point whose mean Kane energy is 1 eV or more lies 0.30 eV higher.", "The polarisations' onsets lie close together: their spread, from where one reaches 1 per μm to where all do, is 0.03 eV.", "Up to 11 eV, the mean ε₂, smoothed, has a peak of 8.7 at 7.5 eV.", "The remaining notes are on the crystal's structure and ground state.", "Without a U, the gap in r²SCAN of a compound with moments on an open d shell can be several times too narrow."]}, "run_times": {"this_property": ["HSE06 single point with band energies (14 atoms, 24 k-points, bands at 7 k-points, spin-polarised): 97 s on 16 vCPUs (AMD EPYC).", "r²SCAN single point with independent-particle optics, 2 runs (14 atoms, 128 k-points, spin-polarised): 67 s (1 k-point for the optics, 38 empty bands) and 15 min (71 empty bands) on 16 vCPUs (AMD EPYC).", "Together these used 4.8 vCPU-hours."]}}